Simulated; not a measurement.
{"formula": "Cs2CdSn3Se8", "space_group": "P2_12_12_1", "property": "point defect", "of": {"defect": "Pr on Cd's site"}, "method": {"name": "r²SCAN+rVV10 supercell at one k-point, searched from several starting structures in PBEsol, corrected for its size, and set against HSE06's band edges, with the 4f electrons of Pr held in the core, as many as Pr³⁺ has", "program": "VASP 6.6.1, with our DFT code for the band edges and the permittivity, and pydefect 0.10.1 for the correction", "known_error": "This sort of defect wasn't checked systematically, but donors' levels deeper than 0.1 eV were 0.4 eV from measured ones on average, and anion vacancies' 0.6 eV; any level at which the 4f shell of Pr gains or loses an electron is missing, and so is any charge that needs one; formation energies were 0.5 eV off for Schottky and Frenkel pairs, nearly all in halides, and a like calculation of neutral oxygen vacancies was 0.8 eV off."}, "notes": ["Charges from +1 to −1 were calculated, in a supercell of 112 atoms whose images lie 15.0 Å apart. There, at one mean-value k-point, away from Γ, VASP relaxed 13 defect structures with PBEsol, and then, with r²SCAN+rVV10, the best at each charge that the defect held. A relaxation stops, often at its first step in the second functional, once it is predicted to gain under 4 meV more in the first or 8 meV in the second, and that gain is counted. One that runs out of steps may have up to 50 meV left. The size correction (after Kumagai and Oba) uses a static permittivity taken as 7.8 to 11.7 by axis. In our DFT code's perturbation theory with r²SCAN a polar vibration is too near zero in frequency to fix the permittivity, and that vibration is taken as real and very soft.", "The 4f electrons of Pr are held in the core, so any band edge, level or trapping that they would bring is left out.", "This Pr has its usual valence at a charge of +1, so at −1 the last electrons may be trapped on the host's atoms beside it. Only the nearest neighbours are listed, so longer bonds may be left out.", "The remaining notes are on the crystal's structure and ground state.", "The gap in r²SCAN+rVV10 is typically 20 to 30% too narrow, by our tests."], "values": {"host_band_gap_eV": 2.02, "stable_charges": [1, -1], "further_charges_may_be_stable": true, "transition_levels": [{"charges": "+1/-1", "above_valence_band_eV": 1.77, "below_conduction_band_eV": 0.24}], "formation_energy_with_fermi_level_at_valence_band_top_eV": {"+1": 0.14, "0": 1.94, "-1": 3.69}, "formation_energy_with_fermi_level_in_mid_gap_eV": 1.15, "growth_for_these_energies": {"favours_the_defect": "most", "chemical_potentials_from_elements_at_0_K_eV": {"Pr": -5.06, "Cd": -1.32}, "in_equilibrium_with": ["solid SnSe₂ from the Materials Project", "solid Cs₂Sn₂Se₅ (structure by analogy)", "solid CsSnSe₂ from Alexandria", "solid Pr₂SnSe₅ (structure by analogy)"]}, "capture_of_a_carrier": {"charge_before": -1, "captures": "hole", "zero_phonon_line_eV": 1.75, "relaxation_energy_eV": 0.47, "mean_phonon_energy_meV": 15, "huang_rhys_factor": 30.6, "classical_barrier_to_nonradiative_capture_eV": 0.87, "emission_peak_if_radiative_eV": 1.28, "emission_width_at_300_K_eV": 0.37}}, "structure": {"cell": {"a": 7.962, "b": 12.67, "c": 18.559}, "sites": [["Cs", "4a", 0.2442, 0.1844, 0.1565], ["Cs", "4a", 0.249, 0.8787, 0.0499], ["Cd", "4a", 0.0169, 0.9978, 0.3461], ["Sn", "4a", 0.0077, 0.479, 0.6535], ["Sn", "4a", 0.2341, 0.4258, 0.9847], ["Sn", "4a", 0.2393, 0.4433, 0.3231], ["Se", "4a", 0.0088, 0.1163, 0.9499], ["Se", "4a", 0.0151, 0.107, 0.7376], ["Se", "4a", 0.0253, 0.8751, 0.2298], ["Se", "4a", 0.0337, 0.8682, 0.4587], ["Se", "4a", 0.2358, 0.6323, 0.1588], ["Se", "4a", 0.2352, 0.6239, 0.9542], ["Se", "4a", 0.2411, 0.8596, 0.8506], ["Se", "4a", 0.2411, 0.6418, 0.3546]], "relaxed_in": "r²SCAN+rVV10", "starting_structure": "a measured one from the Crystallography Open Database"}, "ground_state": {"method": "r²SCAN+rVV10", "program": "our DFT code", "energy_above_hull_meV_per_atom": 0, "magnetic_order": "none"}, "notes_on_the_results": {"notes": ["Aligned by the mean electrostatic potential, HSE06's valence-band top lies 0.27 eV below r²SCAN+rVV10's, and its conduction-band bottom 0.23 eV above r²SCAN+rVV10's, whose gap is 1.52 eV with the supercell's settings. These values leave out spin–orbit coupling, which narrows the ground state's gap by 0.08 eV. Unless it is said below, a deep level stays put while those edges move, so its depth changes by that edge's shift.", "The level (+1/−1) takes more than one electron at once, but there the charge 0 lies 0.02 eV higher, so near that a negative U isn't shown.", "At a charge of +1, it has 4 Se at 2.83 to 2.85 Å, where Cd had 4 Se at 2.65 Å, and lies 0.5 Å off the site. At a charge of −1, it has 5 Se at 2.88 to 2.93 Å, where Cd had 4 Se at 2.65 Å, and lies 0.6 Å off the site, and one Se atom has moved 1.1 Å towards the defect's site.", "At a charge of −1 the defect can capture a hole from the valence-band top, which frees 1.75 eV. The atoms then move, by 12.3 amu^½ Å in mass-weighted distance, and give 0.47 eV to phonons, so the emission peaks at 1.28 eV. Of that relaxation, 0.07 eV is the correction for the cell's size, mostly for the ions' polarisation beyond it. The motion and its forces are only those within the cell. By the forces that set off that motion, the phonons' mean energy is 15 meV, and so the Huang–Rhys factor is 31. That makes the band 0.20 eV wide at half its height in the cold, and 0.37 eV at 300 K. The two states' parabolas cross 0.87 eV up, which is the classical barrier to capture without light. Any error in HSE06's gap passes into these energies. This capture is at the level (0/−1), 1.75 eV above the valence-band top and 0.27 eV below the conduction-band bottom. That isn't among the levels above, since the state at a charge of 0 misses being stable by 0.02 eV where it comes nearest. In that state, with one unpaired electron and 63% of the atoms' spin on one Sn and two Se, it has 5 Se at 2.86 to 3.10 Å, where Cd had 4 Se at 2.65 Å, and lies 1.0 Å off the site. Stiff modes rule the phonons' mean energy, so the Huang–Rhys factor is a lower bound. This isn't the light of a transition within Pr's own d or f shells, which wasn't calculated. In our tests in GaN, this method's emission peaks were 0.15 to 0.9 eV too low."]}, "run_times": {"this_property": ["Our DFT code, r²SCAN single point, 2 runs (56 atoms): 22 s (6 k-points) and 2.6 min (24 k-points) on 16 vCPUs.", "Our DFT code, r²SCAN single point with band energies, 3 runs (56 atoms, 6 k-points): from 2.4 min (bands at 27 k-points) to 6.4 min (bands at 14 k-points) on 16 vCPUs (Intel Xeon), summing to 13 min.", "Our DFT code, HSE06 single point with band energies (56 atoms, 4 k-points, bands at 1 k-point): 24 min on 32 vCPUs (Intel Xeon).", "Our DFT code, r²SCAN single point with band energies (56 atoms, 18 k-points, bands at 4 k-points): 55 s on 16 vCPUs (AMD EPYC).", "Our DFT code, r²SCAN DFPT Γ-point phonons, permittivity and Born charges with their ground state (56 atoms, 12 k-points, 24-point k-mesh for the density and further k-points of its own for the field's response): 31 min on 16 vCPUs (AMD EPYC).", "pydefect, finite-size charge corrections, 23 runs: 2 to 8 s each on 4 vCPUs, summing to 84 s.", "Its runs, timed or not, include those on the perfect crystal, and any on an element, but not those behind its hull of competing phases."]}}